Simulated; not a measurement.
{"material": "amorphous SiO₂/largely crystalline HfO₂ with an oxide layer of 75% Mg and 25% Li", "family": "dipole layers between amorphous silica and largely crystalline hafnia", "design": {"dopant": "Mg", "codopant": "Li", "share": 25}, "added_cations_1e14_per_cm2": {"Li": 1.81, "Mg": 5.44}, "method": "Learned potentials made this structure. NEP89 quenched the two films, and PET-MAD relaxed them, and then, with every mass set to 25 u, melted the middle of the stack at 5000 K, held it at 3200 K for 4.5 ps, cooled it to 1400 K in 9 ps and then to 100 K, and relaxed it. r²SCAN at 500 eV (PAW, Γ point, dipole correction) then relaxed it for up to 12 steps, towards 0.12 eV/Å. Atoms tagged 0 stayed where the potentials put them, and those tagged 2 moved as one body. The undoped stacks' and crystalline oxides' values were calculated beforehand in the DFT code, with the same PAW files. A threshold shift is the vacuum step of a blank, which is the same stack with a layer of HfO₂, less this stack's.", "check_against_measurements": "This method missed its check: for six elements, differences between mean shifts were 0.32 V off, where 0.25 was allowed and predicting no change gives 0.44. That supports a large change's direction, and not its size. The other quantities are unchecked. No measured shift was compared for Li.", "limits": "There is no silicon channel, gate metal or fixed charge, and the layer was put at the interface by hand. The potentials have no explicit long-range electrostatics. PET-MAD's energies favour large dipoles more than r²SCAN's do, so it probably exaggerates differences between layers. The slab's free faces can set its gap. The melt's height is fixed by an assumed volume for each oxide, which the added thickness mostly repeats.", "note": "This is one small glass. Its step scatters from glass to glass by 0.6 to 1.2 V, depending on the layer, so only the mean of many is a prediction. A state's shares are as the DFT code divides it among the atoms, and another division would give other shares.", "zero_of_the_shifts": "The blank only adds HfO₂ to HfO₂, which should shift nothing, yet its vacuum step lies 0.26 ± 0.05 V from that of the stack with no layer, for an unknown cause. So the zero of these shifts is unsure by about that much, and those from the blank were mostly more negative than the measured ones.", "threshold_shift_of_all_cells_V": {"mean": -0.521, "standard_error": 0.086, "cells": 126, "mean_from_the_stack_with_no_layer": -0.262}, "r2SCAN": {"vacuum_step_hafnia_less_silica_eV": -0.979, "slab_gap_eV": 3.972, "highest_filled_state_shares": {"O": 0.95, "Si": 0.0, "Hf": 0.05, "Mg": 0.0, "Li": 0.0}, "lowest_empty_state_shares": {"O": 0.4, "Si": 0.0, "Hf": 0.6, "Mg": 0.0, "Li": 0.0}, "threshold_shift_V": -0.546, "largest_force_left_eV_per_angstrom": 0.073, "dopants": {"Li": {"effective_coordination_number": 2.74, "oxygen_bond_angstrom": 1.935, "share_of_its_oxygens_on_Si": 0.71, "share_of_its_oxygens_on_Hf": 0.29}, "Mg": {"effective_coordination_number": 3.8, "oxygen_bond_angstrom": 2.012, "share_of_its_oxygens_on_Si": 0.72, "share_of_its_oxygens_on_Hf": 0.5}}, "Si_O_Si_bridges": 40, "oxygens_on_one_Si": 17, "O_O_bonds": 0}, "structure_from_the_learned_potentials": {"cell_angstrom": [10.5, 10.5, 28.0], "elements": "O Si Si O O O Si O O O O Si O Si Si O Si Si O O O Si Si O O O O O O O O O Si O O O Si Si O O O Si O O O O Si O Si O Si O O O O Si O O Si Si O O Si Si O O Si O Si O O O Hf O O Hf O O Hf O O O Hf Hf Hf O O Hf O O Hf O O Hf O O O Hf O O O O O O Hf Hf O O O O O O O O O O O Hf Hf O O O O O O Hf Hf O O Hf O O Hf Hf Hf O O O O Hf O Hf Hf Hf Mg O Mg O O O Mg Mg O O Mg Li Mg O Li", "tags": "110111100111101011111011101101111001010000000011000001100111110010010000122122112221122122111222111111122111211212221221112122122211222221111221111111111111111", "positions_angstrom": [[1.526, 2.486, 9.562], [1.234, 8.194, 9.566], [0.545, 3.571, 8.879], [8.336, 1.429, 13.219], [10.435, 4.457, 10.063], [2.187, 3.9, 11.679], [5.601, 2.866, 10.737], [4.433, 6.752, 5.292], [5.133, 9.379, 5.788], [7.408, 9.757, 9.659], [4.872, 5.576, 9.537], [9.937, 5.875, 10.723], [9.924, 9.829, 12.934], [8.955, 9.348, 6.929], [5.277, 2.848, 13.859], [5.259, 4.156, 5.348], [1.433, 7.877, 15.77], [7.308, 9.753, 16.7], [3.453, 9.317, 12.584], [3.143, 6.568, 13.028], [9.681, 5.495, 12.218], [8.358, 6.497, 8.182], [3.326, 10.037, 11.144], [5.114, 8.27, 14.179], [2.922, 1.112, 11.348], [4.256, 7.725, 7.73], [8.812, 6.488, 9.732], [0.809, 6.576, 15.021], [6.817, 6.023, 8.106], [1.556, 1.838, 16.364], [0.419, 9.126, 15.935], [7.32, 7.201, 19.103], [5.956, 0.04, 9.522], [9.848, 2.943, 7.905], [9.446, 10.3, 8.143], [4.71, 9.835, 10.303], [4.066, 5.213, 5.726], [2.662, 2.625, 10.741], [5.896, 3.523, 7.758], [5.955, 1.586, 5.833], [10.474, 4.151, 5.615], [6.244, 3.152, 6.212], [1.408, 8.662, 7.966], [2.59, 8.597, 5.725], [10.284, 9.016, 6.003], [8.441, 7.936, 7.503], [3.637, 8.026, 13.614], [10.154, 8.872, 10.016], [6.064, 0.06, 6.446], [7.864, 3.404, 6.026], [1.165, 8.214, 6.433], [2.559, 4.74, 5.278], [1.379, 4.453, 7.782], [9.309, 0.739, 10.766], [5.815, 1.334, 14.041], [1.242, 4.994, 6.23], [0.971, 6.608, 6.261], [2.61, 6.757, 9.436], [9.603, 0.824, 12.394], [9.06, 10.054, 9.692], [6.193, 1.432, 10.318], [6.673, 3.956, 10.131], [9.262, 3.897, 6.69], [3.867, 6.323, 8.519], [2.129, 9.227, 10.426], [5.434, 0.229, 7.946], [4.122, 8.143, 6.131], [0.735, 6.934, 10.723], [6.134, 4.733, 8.82], [9.126, 5.378, 7.332], [7.634, 10.082, 6.289], [3.843, 5.244, 7.325], [6.76, 4.762, 16.365], [5.576, 7.583, 20.905], [5.574, 10.307, 20.711], [0.366, 0.368, 17.279], [9.075, 7.583, 20.903], [7.327, 5.097, 22.666], [7.741, 1.88, 15.062], [5.661, 6.39, 16.707], [9.078, 10.306, 20.712], [0.325, 2.656, 22.716], [9.075, 3.804, 22.293], [8.964, 3.236, 18.544], [4.281, 10.478, 17.829], [3.824, 5.098, 22.666], [9.073, 2.332, 20.903], [2.003, 8.458, 18.919], [3.824, 7.906, 22.718], [7.325, 2.655, 22.721], [9.246, 7.884, 18.609], [6.898, 0.798, 16.491], [2.649, 8.41, 14.852], [9.077, 9.053, 22.295], [0.326, 7.905, 22.718], [0.326, 10.348, 22.669], [7.577, 9.13, 15.236], [2.052, 5.226, 18.246], [3.317, 3.7, 18.471], [4.332, 1.499, 18.999], [5.365, 3.276, 16.954], [7.261, 2.117, 19.119], [0.572, 6.769, 19.176], [0.324, 5.098, 22.666], [2.076, 3.803, 22.293], [5.441, 7.372, 18.408], [8.537, 3.341, 16.47], [3.719, 6.344, 19.067], [7.325, 10.346, 22.668], [0.224, 9.319, 18.784], [6.55, 3.596, 14.611], [9.077, 5.057, 20.709], [2.284, 10.192, 17.788], [2.076, 10.306, 20.711], [5.576, 5.057, 20.71], [5.576, 2.332, 20.906], [8.109, 5.692, 15.236], [5.576, 3.804, 22.293], [7.325, 6.468, 21.193], [4.095, 0.795, 16.065], [7.171, 4.532, 18.365], [5.896, 9.134, 17.313], [2.076, 2.332, 20.903], [0.47, 4.062, 14.456], [3.826, 2.656, 22.719], [3.825, 1.217, 21.194], [5.578, 3.293, 18.945], [7.326, 7.905, 22.72], [2.074, 5.057, 20.71], [2.076, 9.053, 22.294], [2.064, 7.349, 17.197], [9.499, 6.869, 17.036], [0.324, 6.467, 21.192], [5.576, 9.054, 22.295], [0.324, 1.217, 21.193], [2.075, 7.584, 20.902], [3.825, 10.347, 22.669], [3.856, 3.317, 14.508], [2.478, 4.718, 16.339], [9.916, 5.253, 15.894], [4.033, 8.791, 18.955], [7.324, 1.218, 21.195], [3.825, 6.468, 21.192], [3.337, 2.832, 16.518], [2.24, 5.15, 14.439], [10.232, 1.679, 18.668], [0.529, 2.115, 14.722], [0.293, 1.885, 12.722], [5.358, 3.204, 12.284], [8.553, 9.578, 17.678], [0.224, 3.839, 12.483], [9.427, 9.552, 14.764], [0.06, 4.458, 17.817], [9.612, 0.938, 15.582], [5.133, 10.192, 14.724], [0.043, 8.507, 11.892], [2.588, 5.859, 11.257], [4.107, 3.005, 10.073], [6.636, 7.455, 14.981]]}, "structure_after_r2SCAN": {"cell_angstrom": [10.5, 10.5, 28.0], "elements": "O Si Si O O O Si O O O O Si O Si Si O Si Si O O O Si Si O O O O O O O O O Si O O O Si Si O O O Si O O O O Si O Si O Si O O O O Si O O Si Si O O Si Si O O Si O Si O O O Hf O O Hf O O Hf O O O Hf Hf Hf O O Hf O O Hf O O Hf O O O Hf O O O O O O Hf Hf O O O O O O O O O O O Hf Hf O O O O O O Hf Hf O O Hf O O Hf Hf Hf O O O O Hf O Hf Hf Hf Mg O Mg O O O Mg Mg O O Mg Li Mg O Li", "tags": "110111100111101011111011101101111001010000000011000001100111110010010000122122112221122122111222111111122111211212221221112122122211222221111221111111111111111", "positions_angstrom": [[1.536, 2.479, 9.544], [1.248, 8.17, 9.557], [0.545, 3.571, 8.879], [8.476, 1.459, 13.167], [10.44, 4.438, 10.071], [2.225, 3.866, 11.658], [5.628, 2.834, 10.691], [4.433, 6.752, 5.292], [5.133, 9.379, 5.788], [7.417, 9.715, 9.644], [4.87, 5.579, 9.537], [9.939, 5.856, 10.731], [9.984, 9.781, 12.859], [8.955, 9.348, 6.929], [5.398, 2.732, 13.8], [5.259, 4.156, 5.348], [1.579, 7.725, 15.692], [7.438, 9.581, 16.602], [3.512, 9.276, 12.571], [3.248, 6.492, 12.934], [9.702, 5.462, 12.225], [8.358, 6.497, 8.182], [3.355, 9.997, 11.133], [5.26, 8.159, 14.032], [2.962, 1.076, 11.313], [4.256, 7.725, 7.73], [8.818, 6.464, 9.73], [0.962, 6.436, 14.92], [6.817, 6.023, 8.106], [1.7, 1.678, 16.269], [0.576, 8.988, 15.834], [7.474, 7.024, 19.003], [5.973, 0.008, 9.509], [9.848, 2.943, 7.905], [9.446, 10.3, 8.143], [4.736, 9.796, 10.29], [4.066, 5.213, 5.726], [2.685, 2.589, 10.717], [5.896, 3.523, 7.758], [5.955, 1.586, 5.833], [10.474, 4.151, 5.615], [6.244, 3.152, 6.212], [1.408, 8.662, 7.966], [2.59, 8.597, 5.725], [10.284, 9.016, 6.003], [8.441, 7.936, 7.503], [3.757, 7.933, 13.534], [10.161, 8.833, 9.99], [6.064, 0.06, 6.446], [7.864, 3.404, 6.026], [1.165, 8.214, 6.433], [2.559, 4.74, 5.278], [1.379, 4.453, 7.782], [9.335, 0.716, 10.724], [5.944, 1.221, 13.949], [1.242, 4.994, 6.23], [0.971, 6.608, 6.261], [2.592, 6.745, 9.407], [9.694, 0.785, 12.332], [9.067, 10.018, 9.681], [6.232, 1.408, 10.274], [6.688, 3.95, 10.114], [9.262, 3.897, 6.69], [3.867, 6.323, 8.519], [2.146, 9.188, 10.433], [5.434, 0.229, 7.946], [4.122, 8.143, 6.131], [0.74, 6.902, 10.715], [6.134, 4.733, 8.82], [9.126, 5.378, 7.332], [7.634, 10.082, 6.289], [3.843, 5.244, 7.325], [6.889, 4.618, 16.301], [5.73, 7.377, 20.806], [5.728, 10.1, 20.612], [0.531, 0.213, 17.191], [9.229, 7.376, 20.804], [7.481, 4.89, 22.567], [7.866, 1.762, 15.027], [5.773, 6.224, 16.627], [9.232, 10.1, 20.613], [0.478, 2.45, 22.617], [9.229, 3.597, 22.194], [9.114, 3.076, 18.483], [4.428, 10.294, 17.718], [3.978, 4.891, 22.568], [9.227, 2.126, 20.804], [2.155, 8.295, 18.84], [3.978, 7.699, 22.619], [7.479, 2.449, 22.623], [9.397, 7.734, 18.524], [7.01, 0.622, 16.403], [2.83, 8.27, 14.825], [9.23, 8.846, 22.196], [0.48, 7.698, 22.619], [0.48, 10.141, 22.57], [7.722, 8.981, 15.132], [2.205, 5.063, 18.155], [3.472, 3.536, 18.387], [4.471, 1.306, 18.893], [5.518, 3.094, 16.871], [7.422, 1.932, 19.028], [0.723, 6.596, 19.09], [0.478, 4.891, 22.568], [2.23, 3.596, 22.194], [5.587, 7.209, 18.328], [8.655, 3.193, 16.407], [3.868, 6.169, 18.973], [7.479, 10.139, 22.57], [0.377, 9.162, 18.685], [6.658, 3.49, 14.544], [9.231, 4.85, 20.61], [2.438, 10.022, 17.692], [2.23, 10.099, 20.613], [5.73, 4.851, 20.611], [5.73, 2.126, 20.807], [8.245, 5.551, 15.194], [5.73, 3.597, 22.194], [7.479, 6.262, 21.094], [4.234, 0.652, 15.975], [7.3, 4.365, 18.302], [6.037, 8.942, 17.209], [2.23, 2.125, 20.805], [0.576, 3.926, 14.393], [3.979, 2.45, 22.62], [3.979, 1.01, 21.096], [5.737, 3.099, 18.856], [7.48, 7.698, 22.621], [2.228, 4.85, 20.611], [2.23, 8.846, 22.195], [2.198, 7.19, 17.116], [9.696, 6.762, 16.939], [0.478, 6.261, 21.093], [5.73, 8.847, 22.196], [0.478, 1.01, 21.094], [2.229, 7.377, 20.803], [3.979, 10.14, 22.571], [3.97, 3.174, 14.452], [2.605, 4.555, 16.26], [10.059, 5.122, 15.828], [4.183, 8.624, 18.867], [7.478, 1.011, 21.096], [3.979, 6.262, 21.093], [3.483, 2.665, 16.449], [2.379, 4.985, 14.354], [10.393, 1.523, 18.583], [0.669, 1.979, 14.635], [0.422, 1.806, 12.622], [5.415, 3.14, 12.242], [8.676, 9.407, 17.589], [0.234, 3.776, 12.447], [9.569, 9.428, 14.693], [0.193, 4.302, 17.736], [9.737, 0.802, 15.509], [5.258, 10.074, 14.606], [0.086, 8.441, 11.856], [2.62, 5.81, 11.209], [4.129, 2.974, 10.038], [6.782, 7.309, 14.82]]}, "run_times": ["melt and quench of 2 cells with the learned potential PET-MAD, 64 runs (159 atoms): 2,486 to 4,878 s each on 4 vCPUs (AMD EPYC, Intel Xeon).", "r²SCAN relaxation, 127 runs (159 atoms): 87 to 1,360 s each on 16 vCPUs (AMD EPYC, Intel Xeon).", "HSE06 single point, 4 runs (159 atoms): 569 to 758 s each on 16 vCPUs (Intel Xeon)."]}